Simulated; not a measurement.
{"formula": "Y5Fe2Te2", "space_group": "Cmcm", "property": "electric field gradients and quadrupole couplings", "method": {"name": "r²SCAN+rVV10", "program": "dft", "known_error": "In our tests on 74 crystals, none a known magnet or with a U, 83 quadrupole couplings lay typically 10% from the measured ones, but small ones can be far off, and in four salts with nearly degenerate d orbitals Fe's Mössbauer splittings were mostly 1.6 to 3 times too large."}, "notes": ["The gradients are for atoms at rest. Vzz is the tensor's principal value of largest size. A site's number counts its element's sites in the structure's order.", "Spin–orbit coupling is left out, which can move the gradients at and beside Te. In our tests it moved some heavy elements' by next to nothing, and Bi's in Bi₂Se₃ by over half.", "The gradients are those of the magnetic state, whose order, uneven filling of the orbitals or slight distortion can give a site a gradient or an asymmetry that the structure's symmetry forbids. Where it makes a site's atoms differ, the largest is given.", "The remaining notes are on the crystal's structure and ground state.", "r²SCAN+rVV10 can give a metal moments that are too large, or that the real one lacks, and can choose the wrong order."], "caution": "Some of these results are doubtful; see the notes after them.", "values": {"sites": {"Y1": {"Vzz_1e21_V_per_m2": 7.27, "asymmetry": 0.19}, "Y2": {"Vzz_1e21_V_per_m2": -3.96, "asymmetry": 0.59}, "Y3": {"Vzz_1e21_V_per_m2": 4.27, "asymmetry": 0.97}, "Fe1": {"Vzz_1e21_V_per_m2": 4.24, "asymmetry": 0.47, "Vzz_axis": "along c"}, "Fe2": {"Vzz_1e21_V_per_m2": 4.47, "asymmetry": 0.91, "Vzz_axis": "along c"}, "Te": {"Vzz_1e21_V_per_m2": 4.57, "asymmetry": 0.15}}}, "structure": {"cell": {"a": 3.993, "b": 15.124, "c": 15.11}, "sites": [["Y", "4c", 0, 0.1065, 0.25], ["Y", "8f", 0, 0.2447, 0.6259], ["Y", "8f", 0, 0.4644, 0.1199], ["Fe", "4c", 0, 0.3248, 0.25], ["Fe", "4c", 0, 0.9056, 0.25], ["Te", "8f", 0, 0.1178, 0.0386]], "relaxed_in": "r²SCAN+rVV10", "starting_structure": "a measured one from the Crystallography Open Database"}, "ground_state": {"method": "r²SCAN+rVV10", "program": "dft", "energy_above_hull_meV_per_atom": 22, "magnetic_order": "antiferromagnetic"}, "notes_on_the_results": {"notes": ["By Löwdin's projections, Fe1's d orbitals hold 6.81 electrons, and dxy + dx²−y² − (dxz + dyz)/2 − dz² is +0.10, with z along the axis of Vzz; Fe2's d orbitals hold 6.78 electrons, and dxy + dx²−y² − (dxz + dyz)/2 − dz² is +0.15, with z along the axis of Vzz. These counts move charge from anions to cations, so they compare only between sites with like neighbours, and to about 0.03 electron. A positive imbalance makes Vzz more positive, but uneven p orbitals, which aren't counted, often outweigh it.", "At Y1, Y2, Y3 and Te, a coarser mesh of k-points may change the gradient by up to a quarter, or by 0.04 × 10²¹ V/m² where it is small.", "Where the asymmetry is near 1, Vzz's sign and axis say little."]}, "run_times": {"this_property": ["r²SCAN+rVV10 single point with electric field gradients, 2 runs (36 atoms, spin-polarised): 6.0 min (56 k-points) and 6.8 min (126 k-points) on 16 vCPUs (AMD EPYC).", "r²SCAN+rVV10 single point (36 atoms, 120 k-points, spin-polarised): 7.0 min on 16 vCPUs (AMD EPYC).", "Together these used 5.3 vCPU-hours."]}}